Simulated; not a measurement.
{"formula": "Sc4InN3", "space_group": "P6_3/mmc", "property": "orbital make-up of the electronic states", "method": {"name": "r²SCAN, with Löwdin's projections of the states", "program": "our DFT code", "known_error": "In our tests on 61 crystals, our DFT code and VASP agreed within 0.05 eV on a centre and 1 point on a share nine times in ten, but another choice of orbitals often changes a share by 10 to 60% of itself, and typically moves a centre by 0.1 eV, or by 0.3 for an early metal's d and 0.7 for a metal's p."}, "notes": ["Our DFT code projects the states on free atoms' orbitals, made orthogonal by Löwdin's method, and our own script averages over energy, so counts and shares are approximate.", "A shell's centre is the mean energy of the middle 80% of its filled states, over all its element's atoms, and its marks are the means around their 10% and 90% points. Its count includes its share of the bonds, so a formally empty shell has one too.", "What a shell has below the lowest energy that is counted, as in the 2s bands of N, O and F, is left out, so its count can be short.", "Energies are from the Fermi level, and states are counted down to −12 eV, or −17 for In 5s. A shell may have gaps between its marks, so its centre is a mean and needn't be a level. Weight in a distant band can pull a mark far out, and the centre too.", "Densities of states are of both spins, and are converged to about 5%, except beside narrow peaks and in dips. Those at the Fermi level are averaged over about 0.1 eV, so beside a steep edge they take in its tail.", "The rest of the states lies in shells that aren't named, such as most elements' outer s, or in no orbital, as between the atoms. Most metals' empty p shells aren't projected on, so their neighbours' counts and shares take in part of that weight.", "The d shell of Sc is wide enough to take in part of the neighbours' states, so its weight in the filled states and at the Fermi level can be too high.", "These states are calculated without spin–orbit coupling, which would split In 5p."], "structure": {"cell": {"a": 3.224, "c": 25.209}, "sites": [["Sc", "4e", 0, 0, 0.1492], ["Sc", "4f", "1/3", "2/3", 0.0497], ["In", "2c", "1/3", "2/3", 0.25], ["N", "2a", 0, 0, 0], ["N", "4f", "1/3", "2/3", 0.605]], "relaxed_in": "r²SCAN", "starting_structure": "a calculated one from the Open Quantum Materials Database"}, "values": {"filled_shells": {"Sc 3d": {"electrons_per_atom": 1.5, "centre_eV": -3.23, "lower_mark_eV": -5.2, "upper_mark_eV": -0.5}, "In 5s": {"electrons_per_atom": 1.2, "centre_eV": -5.26, "lower_mark_eV": -8.2, "upper_mark_eV": -1.9}, "In 5p": {"electrons_per_atom": 2.3, "centre_eV": -2.37, "lower_mark_eV": -6.4, "upper_mark_eV": -0.7}, "N 2p": {"electrons_per_atom": 4.2, "centre_eV": -4.01, "lower_mark_eV": -5.3, "upper_mark_eV": -3.1}}, "states_at_the_fermi_level_per_eV_per_atom": 0.24, "mean_states_per_eV_per_atom_in_ranges_from_the_fermi_level": {"−1.5 to 0 eV": 0.24, "−0.3 to 0 eV": 0.21, "0 to 0.3 eV": 0.25, "0 to 1.5 eV": 0.32}, "shares_at_the_fermi_level_percent": {"Sc 3d": 78, "In 5p": 13, "N 2p": 3, "In 5s": 2, "the rest": 4}, "states_at_the_fermi_level_per_eV_per_atom_of_its_element": {"Sc 3d": 0.37, "In 5s": 0.045, "In 5p": 0.25, "N 2p": 0.021}}, "ground_state": {"method": "r²SCAN", "program": "our DFT code", "energy_above_hull_meV_per_atom": 0, "magnetic_order": "none"}, "notes_on_the_results": {"notes": ["Within 1.5 eV of the Fermi level the density of states, per eV and atom and averaged over about 0.1 eV, is highest (0.67) at +0.85 eV. It stays above half of that from +0.63 to +1.08 eV. Within 1.5 eV of the Fermi level it is lowest (0.18) at −0.45 eV."]}, "run_times": {"this_property": ["Our DFT code, r²SCAN single point with density of states (16 atoms, 507 k-points, 1,587-point k-mesh for the density of states): 20 s on 16 vCPUs (AMD EPYC)."]}}